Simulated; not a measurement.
{"series": "The ions of TaX3, in the gas", "what_changes": "the ligand X", "about": "These values are gathered from the members' own records, and the series may have further members that aren't given here. A pair of members is compared in the methods that have both. The methods disagree on it if two put it in opposite orders, each by more than any stated margin, and it's otherwise too close to tell if one is within that margin. Signs are counted likewise. A percentage is null where the mean size is within the margin. Agreement between methods doesn't show that they're right.", "quantities": [{"quantity": "the vertical ionisation energy, in eV", "methods_and_checks": ["Single points in PySCF, in a triple-zeta basis with diffuse functions (quadruple zeta for CCSD(T)), on ωB97X-D3(BJ) structures, with a shared spin–orbit shift and, unless the value is vertical, zero-point energy. A member may never have been made. The check that follows covers only the members that are marked as within it. On 24 measured vertical ionisation energies of transition metals' compounds (d⁰ and d¹⁰ halides and oxides, metallocenes and two carbonyls), ωB97M-V is off by a mean of 0.22 eV (2.3%), which passes the limit of 5% that was set beforehand, as do its trends."], "members": [{"member": "TaH3 (X = H)", "ωB97M-V": 7.94, "PBE0-D3(BJ)": 7.99, "r²SCAN-D4": 8.02, "B2GP-PLYP-D3(BJ)": 7.89, "CCSD(T)": 7.9}, {"member": "TaMe3 (X = Me)", "note": "The triplet of TaMe3 lies too close to its singlet to be sure of its spin. In ωB97M-V, TaMe3 is a mixture of spins (⟨S²⟩ is 0.27, against 0.00 for a pure singlet), and no energy is corrected for that.", "ωB97M-V": 6.45, "PBE0-D3(BJ)": 6.31, "r²SCAN-D4": 6.32, "B2GP-PLYP-D3(BJ)": 6.35, "CCSD(T)": 6.48}, {"member": "TaF3 (X = F)", "ωB97M-V": 8.4, "PBE0-D3(BJ)": 8.23, "r²SCAN-D4": 8.09, "B2GP-PLYP-D3(BJ)": 8.29, "CCSD(T)": 8.35}, {"member": "TaCl3 (X = Cl)", "note": "The methods disagree on the spin of TaCl3: the triplet is lower in PBE0-D3(BJ), by up to 0.03 eV. The relaxed TaCl3 is taken as the singlet in every method. In ωB97M-V, TaCl3 is a mixture of spins (⟨S²⟩ is 0.43, against 0.00 for a pure singlet), and no energy is corrected for that.", "ωB97M-V": 7.82, "PBE0-D3(BJ)": 7.65, "r²SCAN-D4": 7.6, "B2GP-PLYP-D3(BJ)": 7.61, "CCSD(T)": 7.68}, {"member": "TaI3 (X = I)", "note": "The singlet of TaI3 lies too close to its triplet to be sure of its spin.", "ωB97M-V": 7.26, "PBE0-D3(BJ)": 7.08, "r²SCAN-D4": 6.96, "B2GP-PLYP-D3(BJ)": 6.83, "CCSD(T)": 6.93}, {"member": "Ta(NH2)3 (X = NH2, amido)", "ωB97M-V": 5.89, "PBE0-D3(BJ)": 5.72, "r²SCAN-D4": 5.61, "B2GP-PLYP-D3(BJ)": 5.82, "CCSD(T)": 5.92}, {"member": "Ta(NMe2)3 (X = NMe2, dimethylamido)", "ωB97M-V": 5.08, "PBE0-D3(BJ)": 4.87, "r²SCAN-D4": 4.8, "B2GP-PLYP-D3(BJ)": 4.96}, {"member": "Ta(NEtMe)3 (X = NEtMe, ethylmethylamido)", "ωB97M-V": 5.06, "PBE0-D3(BJ)": 4.83, "r²SCAN-D4": 4.76, "B2GP-PLYP-D3(BJ)": 4.92}, {"member": "Ta(NEt2)3 (X = NEt2, diethylamido)", "ωB97M-V": 4.91, "PBE0-D3(BJ)": 4.68, "r²SCAN-D4": 4.61, "B2GP-PLYP-D3(BJ)": 4.75}, {"member": "Ta(OH)3 (X = OH, hydroxo)", "ωB97M-V": 6.46, "PBE0-D3(BJ)": 6.29, "r²SCAN-D4": 6.17, "B2GP-PLYP-D3(BJ)": 6.36, "CCSD(T)": 6.44}, {"member": "Ta(OMe)3 (X = OMe, methoxo)", "ωB97M-V": 5.9, "PBE0-D3(BJ)": 5.7, "r²SCAN-D4": 5.58, "B2GP-PLYP-D3(BJ)": 5.75, "CCSD(T)": 5.87}, {"member": "Ta(OEt)3 (X = OEt, ethoxo)", "ωB97M-V": 5.76, "PBE0-D3(BJ)": 5.55, "r²SCAN-D4": 5.44, "B2GP-PLYP-D3(BJ)": 5.61}, {"member": "Ta(SH)3 (X = SH, sulfanyl)", "note": "Ta(SH)3 has 3 further Ta–H contacts at a bonding distance (2.16, 2.17, 2.18 Å). The methods disagree on the spin of Ta(SH)3: the triplet is lower in PBE0-D3(BJ) and r²SCAN-D4, by up to 0.10 eV. The relaxed Ta(SH)3 is taken as the singlet in every method.", "ωB97M-V": 7.77, "PBE0-D3(BJ)": 7.68, "r²SCAN-D4": 7.67, "B2GP-PLYP-D3(BJ)": 7.75, "CCSD(T)": 7.82}], "agreement": {"margin": 0.05, "all methods": {"on_each_member's_sign": {"agree": 13, "disagree": 0}, "on_each_pair's_order": {"agree": 74, "disagree": 0, "too_close_to_tell": 4}}, "PBE0-D3(BJ) against ωB97M-V": {"on_each_member's_sign": {"agree": 13, "disagree": 0}, "on_each_pair's_order": {"agree": 74, "disagree": 0, "too_close_to_tell": 4}, "mean_difference": -0.163, "mean_absolute_difference_as_percent_of_the_mean_size": 2.6, "mean_absolute_difference_in_changes_between_members_as_percent_of_their_mean_size": 5.1}, "r²SCAN-D4 against ωB97M-V": {"on_each_member's_sign": {"agree": 13, "disagree": 0}, "on_each_pair's_order": {"agree": 74, "disagree": 0, "too_close_to_tell": 4}, "mean_difference": -0.236, "mean_absolute_difference_as_percent_of_the_mean_size": 3.8, "mean_absolute_difference_in_changes_between_members_as_percent_of_their_mean_size": 8.1}, "B2GP-PLYP-D3(BJ) against ωB97M-V": {"on_each_member's_sign": {"agree": 13, "disagree": 0}, "on_each_pair's_order": {"agree": 74, "disagree": 0, "too_close_to_tell": 4}, "mean_difference": -0.139, "mean_absolute_difference_as_percent_of_the_mean_size": 2.1, "mean_absolute_difference_in_changes_between_members_as_percent_of_their_mean_size": 7.0}, "CCSD(T) against ωB97M-V": {"on_each_member's_sign": {"agree": 9, "disagree": 0}, "on_each_pair's_order": {"agree": 33, "disagree": 0, "too_close_to_tell": 3}, "mean_difference": -0.0556, "mean_absolute_difference_as_percent_of_the_mean_size": 1.1, "mean_absolute_difference_in_changes_between_members_as_percent_of_their_mean_size": 10.9}}}, {"quantity": "the adiabatic ionisation energy, in eV", "methods_and_checks": ["Single points in PySCF, in a triple-zeta basis with diffuse functions (quadruple zeta for CCSD(T)), on ωB97X-D3(BJ) structures, with a shared spin–orbit shift and, unless the value is vertical, zero-point energy. A member may never have been made. Each ion has the lowest form that any start reached. Other isomers weren't searched for, and may lie lower. The check that follows covers only the members that are marked as within it. On 23 measured adiabatic ionisation energies of transition metals' compounds (small oxides, carbonyls, Cp compounds and three monofluorides), ωB97M-V is off by a mean of 0.22 eV (2.9%), which passes the limit of 5% that was set beforehand, as do its trends."], "members": [{"member": "TaH3 (X = H)", "ωB97M-V": 7.74, "PBE0-D3(BJ)": 7.8, "r²SCAN-D4": 7.82, "B2GP-PLYP-D3(BJ)": 7.71, "CCSD(T)": 7.76}, {"member": "TaMe3 (X = Me)", "note": "The triplet of TaMe3 lies too close to its singlet to be sure of its spin. In ωB97M-V, TaMe3 is a mixture of spins (⟨S²⟩ is 0.27, against 0.00 for a pure singlet), and no energy is corrected for that.", "ωB97M-V": 6.21, "PBE0-D3(BJ)": 6.06, "r²SCAN-D4": 6.05, "B2GP-PLYP-D3(BJ)": 6.12, "CCSD(T)": 6.28}, {"member": "TaF3 (X = F)", "ωB97M-V": 8.29, "PBE0-D3(BJ)": 8.1, "r²SCAN-D4": 7.97, "B2GP-PLYP-D3(BJ)": 8.19, "CCSD(T)": 8.27}, {"member": "TaCl3 (X = Cl)", "note": "The methods disagree on the spin of TaCl3: the triplet is lower in PBE0-D3(BJ), by up to 0.03 eV. The relaxed TaCl3 is taken as the singlet in every method. In ωB97M-V, TaCl3 is a mixture of spins (⟨S²⟩ is 0.43, against 0.00 for a pure singlet), and no energy is corrected for that.", "ωB97M-V": 7.69, "PBE0-D3(BJ)": 7.52, "r²SCAN-D4": 7.49, "B2GP-PLYP-D3(BJ)": 7.5, "CCSD(T)": 7.59}, {"member": "TaI3 (X = I)", "note": "The singlet of TaI3 lies too close to its triplet to be sure of its spin.", "ωB97M-V": 7.16, "PBE0-D3(BJ)": 6.99, "r²SCAN-D4": 6.91, "B2GP-PLYP-D3(BJ)": 6.78, "CCSD(T)": 6.91}, {"member": "Ta(NH2)3 (X = NH2, amido)", "ωB97M-V": 5.64, "PBE0-D3(BJ)": 5.44, "r²SCAN-D4": 5.33, "B2GP-PLYP-D3(BJ)": 5.58, "CCSD(T)": 5.69}, {"member": "Ta(NMe2)3 (X = NMe2, dimethylamido)", "ωB97M-V": 4.99, "PBE0-D3(BJ)": 4.81, "r²SCAN-D4": 4.74, "B2GP-PLYP-D3(BJ)": 4.88}, {"member": "Ta(NEtMe)3 (X = NEtMe, ethylmethylamido)", "ωB97M-V": 4.83, "PBE0-D3(BJ)": 4.62, "r²SCAN-D4": 4.57, "B2GP-PLYP-D3(BJ)": 4.69}, {"member": "Ta(NEt2)3 (X = NEt2, diethylamido)", "ωB97M-V": 4.7, "PBE0-D3(BJ)": 4.48, "r²SCAN-D4": 4.42, "B2GP-PLYP-D3(BJ)": 4.55}, {"member": "Ta(OH)3 (X = OH, hydroxo)", "ωB97M-V": 6.34, "PBE0-D3(BJ)": 6.17, "r²SCAN-D4": 6.07, "B2GP-PLYP-D3(BJ)": 6.25, "CCSD(T)": 6.36}, {"member": "Ta(OMe)3 (X = OMe, methoxo)", "ωB97M-V": 5.8, "PBE0-D3(BJ)": 5.62, "r²SCAN-D4": 5.5, "B2GP-PLYP-D3(BJ)": 5.66, "CCSD(T)": 5.78}, {"member": "Ta(OEt)3 (X = OEt, ethoxo)", "ωB97M-V": 5.63, "PBE0-D3(BJ)": 5.43, "r²SCAN-D4": 5.32, "B2GP-PLYP-D3(BJ)": 5.49}, {"member": "Ta(SH)3 (X = SH, sulfanyl)", "note": "Ta(SH)3 has 3 further Ta–H contacts at a bonding distance (2.16, 2.17, 2.18 Å). The methods disagree on the spin of Ta(SH)3: the triplet is lower in PBE0-D3(BJ) and r²SCAN-D4, by up to 0.10 eV. The relaxed Ta(SH)3 is taken as the singlet in every method.", "ωB97M-V": 7.14, "PBE0-D3(BJ)": 6.96, "r²SCAN-D4": 6.88, "B2GP-PLYP-D3(BJ)": 7.02, "CCSD(T)": 7.11}], "agreement": {"margin": 0.05, "all methods": {"on_each_member's_sign": {"agree": 13, "disagree": 0}, "on_each_pair's_order": {"agree": 74, "disagree": 0, "too_close_to_tell": 4}}, "PBE0-D3(BJ) against ωB97M-V": {"on_each_member's_sign": {"agree": 13, "disagree": 0}, "on_each_pair's_order": {"agree": 75, "disagree": 0, "too_close_to_tell": 3}, "mean_difference": -0.166, "mean_absolute_difference_as_percent_of_the_mean_size": 2.8, "mean_absolute_difference_in_changes_between_members_as_percent_of_their_mean_size": 4.1}, "r²SCAN-D4 against ωB97M-V": {"on_each_member's_sign": {"agree": 13, "disagree": 0}, "on_each_pair's_order": {"agree": 74, "disagree": 0, "too_close_to_tell": 4}, "mean_difference": -0.238, "mean_absolute_difference_as_percent_of_the_mean_size": 4.0, "mean_absolute_difference_in_changes_between_members_as_percent_of_their_mean_size": 6.9}, "B2GP-PLYP-D3(BJ) against ωB97M-V": {"on_each_member's_sign": {"agree": 13, "disagree": 0}, "on_each_pair's_order": {"agree": 75, "disagree": 0, "too_close_to_tell": 3}, "mean_difference": -0.134, "mean_absolute_difference_as_percent_of_the_mean_size": 2.1, "mean_absolute_difference_in_changes_between_members_as_percent_of_their_mean_size": 5.9}, "CCSD(T) against ωB97M-V": {"on_each_member's_sign": {"agree": 9, "disagree": 0}, "on_each_pair's_order": {"agree": 34, "disagree": 0, "too_close_to_tell": 2}, "mean_difference": -0.0289, "mean_absolute_difference_as_percent_of_the_mean_size": 0.9, "mean_absolute_difference_in_changes_between_members_as_percent_of_their_mean_size": 9.3}}}, {"quantity": "the adiabatic electron affinity, in eV", "methods_and_checks": ["Single points in PySCF, in a triple-zeta basis with diffuse functions (quadruple zeta for CCSD(T)), on ωB97X-D3(BJ) structures, with a shared spin–orbit shift and, unless the value is vertical, zero-point energy. A member may never have been made. Each ion has the lowest form that any start reached. Other isomers weren't searched for, and may lie lower. The check that follows covers only the members that are marked as within it. On 36 measured adiabatic electron affinities of transition metals' compounds (mostly oxides and carbonyls, with only two halides), ωB97M-V is off by a mean of 0.20 eV (9.8%), which passes the limit of 12% that was set beforehand, as do its trends."], "members": [{"member": "TaH3 (X = H)", "ωB97M-V": 0.85, "PBE0-D3(BJ)": 0.93, "r²SCAN-D4": 0.97, "B2GP-PLYP-D3(BJ)": 0.76, "CCSD(T)": 0.87}, {"member": "TaMe3 (X = Me)", "note": "The methods disagree on the spin of TaMe3⁻: the quartet is lower in PBE0-D3(BJ) and r²SCAN-D4, by up to 0.04 eV. The relaxed TaMe3⁻ is taken as the doublet in every method. The triplet of TaMe3 lies too close to its singlet to be sure of its spin. Its own record has more doubts.", "ωB97M-V": 0.22, "PBE0-D3(BJ)": 0.24, "r²SCAN-D4": 0.2, "B2GP-PLYP-D3(BJ)": 0.2, "CCSD(T)": 0.45}, {"member": "TaF3 (X = F)", "ωB97M-V": 0.69, "PBE0-D3(BJ)": 0.75, "r²SCAN-D4": 0.76, "B2GP-PLYP-D3(BJ)": 0.73, "CCSD(T)": 0.76}, {"member": "TaCl3 (X = Cl)", "note": "The methods disagree on the spin of TaCl3: the triplet is lower in PBE0-D3(BJ), by up to 0.03 eV. The relaxed TaCl3 is taken as the singlet in every method. In ωB97M-V, TaCl3 is a mixture of spins (⟨S²⟩ is 0.43, against 0.00 for a pure singlet), and no energy is corrected for that. Its own record has more doubts.", "ωB97M-V": 1.27, "PBE0-D3(BJ)": 1.42, "r²SCAN-D4": 1.28, "B2GP-PLYP-D3(BJ)": 1.24, "CCSD(T)": 1.3}, {"member": "TaI3 (X = I)", "note": "The singlet of TaI3 lies too close to its triplet to be sure of its spin.", "ωB97M-V": 2.03, "PBE0-D3(BJ)": 1.96, "r²SCAN-D4": 1.9, "B2GP-PLYP-D3(BJ)": 1.81, "CCSD(T)": 1.94}, {"member": "Ta(NH2)3 (X = NH2, amido)", "note": "In ωB97M-V the anion lies above the neutral and a free electron, so it's at best metastable. Ta(NH2)3⁻ holds its electron so weakly that more diffuse functions might bind it markedly more. In the reference determinant of CCSD(T), Ta(NH2)3⁻ is a mixture of spins (⟨S²⟩ is 1.12, against 0.75 for a pure doublet), which makes CCSD(T) and B2GP-PLYP-D3(BJ) less sure.", "ωB97M-V": -0.11, "PBE0-D3(BJ)": 0.04, "r²SCAN-D4": 0.05, "B2GP-PLYP-D3(BJ)": -0.19, "CCSD(T)": 0.05}, {"member": "Ta(NMe2)3 (X = NMe2, dimethylamido)", "note": "In ωB97M-V the anion lies above the neutral and a free electron, so it's at best metastable. In the reference determinant of B2GP-PLYP-D3(BJ), Ta(NMe2)3⁻ is a mixture of spins (⟨S²⟩ is 1.46, against 0.75 for a pure doublet), which makes B2GP-PLYP-D3(BJ) less sure. In B2GP-PLYP-D3(BJ), Ta(NMe2)3⁻ slid away from the electronic state that it started in.", "ωB97M-V": -0.15, "PBE0-D3(BJ)": -0.05, "r²SCAN-D4": -0.02}, {"member": "Ta(NEtMe)3 (X = NEtMe, ethylmethylamido)", "note": "In ωB97M-V the anion lies above the neutral and a free electron, so it's at best metastable. In the reference determinant of B2GP-PLYP-D3(BJ), Ta(NEtMe)3⁻ is a mixture of spins (⟨S²⟩ is 1.49, against 0.75 for a pure doublet), which makes B2GP-PLYP-D3(BJ) less sure. In B2GP-PLYP-D3(BJ), Ta(NEtMe)3⁻ slid away from the electronic state that it started in.", "ωB97M-V": -0.11, "PBE0-D3(BJ)": 0.0, "r²SCAN-D4": 0.02, "B2GP-PLYP-D3(BJ)": -0.41}, {"member": "Ta(NEt2)3 (X = NEt2, diethylamido)", "note": "In ωB97M-V the anion lies above the neutral and a free electron, so it's at best metastable. Ta(NEt2)3⁻ holds its electron so weakly that more diffuse functions might bind it markedly more. In the reference determinant of B2GP-PLYP-D3(BJ), Ta(NEt2)3⁻ is a mixture of spins (⟨S²⟩ is 1.63, against 0.75 for a pure doublet), which makes B2GP-PLYP-D3(BJ) less sure. Its own record has more doubts.", "ωB97M-V": -0.14, "PBE0-D3(BJ)": -0.03, "r²SCAN-D4": 0.03}, {"member": "Ta(OH)3 (X = OH, hydroxo)", "note": "In ωB97M-V the anion lies above the neutral and a free electron, so it's at best metastable. In the reference determinant of B2GP-PLYP-D3(BJ), Ta(OH)3⁻ is a mixture of spins (⟨S²⟩ is 0.93, against 0.75 for a pure doublet), which makes B2GP-PLYP-D3(BJ) less sure.", "ωB97M-V": -0.11, "PBE0-D3(BJ)": 0.03, "r²SCAN-D4": 0.07, "B2GP-PLYP-D3(BJ)": -0.1, "CCSD(T)": 0.02}, {"member": "Ta(OMe)3 (X = OMe, methoxo)", "note": "In ωB97M-V the anion lies above the neutral and a free electron, so it's at best metastable. In the reference determinant of B2GP-PLYP-D3(BJ), Ta(OMe)3⁻ is a mixture of spins (⟨S²⟩ is 1.07, against 0.75 for a pure doublet), which makes B2GP-PLYP-D3(BJ) less sure."}, {"member": "Ta(OEt)3 (X = OEt, ethoxo)", "note": "In ωB97M-V the anion lies above the neutral and a free electron, so it's at best metastable. In the reference determinant of B2GP-PLYP-D3(BJ), Ta(OEt)3⁻ is a mixture of spins (⟨S²⟩ is 1.01, against 0.75 for a pure doublet), which makes B2GP-PLYP-D3(BJ) less sure.", "ωB97M-V": -0.42, "r²SCAN-D4": -0.27, "B2GP-PLYP-D3(BJ)": -0.53}, {"member": "Ta(SH)3 (X = SH, sulfanyl)", "note": "Ta(SH)3 has 3 further Ta–H contacts at a bonding distance (2.16, 2.17, 2.18 Å). Ta(SH)3⁻ has 2 stretched or broken Ta–H bonds (2.83, 2.99 Å) and 1 stretched or broken S–H bond (3.21 Å). So this value isn't comparable with an intact ion's. The methods disagree on the spin of Ta(SH)3: the triplet is lower in PBE0-D3(BJ) and r²SCAN-D4, by up to 0.10 eV. The relaxed Ta(SH)3 is taken as the singlet in every method. In ωB97M-V the neutral is 1.17 eV lower at the anion's structure than at its own, so it has a lower form.", "ωB97M-V": 3.32, "PBE0-D3(BJ)": 3.35, "r²SCAN-D4": 3.39, "B2GP-PLYP-D3(BJ)": 3.37, "CCSD(T)": 3.39}]}, {"quantity": "the peak of the total cross section for ionisation by electrons, in Å²", "methods_and_checks": ["The binary-encounter-Bethe (BEB) model, on PySCF's Hartree–Fock orbitals with its threshold moved to DFT's ionisation energy, or on G₀W₀'s levels from ωB97X-D3(BJ). Both have core potentials beyond Ne. On 1 measured peak cross section of a transition metal's compound, BEB on Hartree–Fock's levels is off by 0.30 Å² (2.0%), but that is too few to judge."], "members": [{"member": "TaH3 (X = H)", "BEB on Hartree–Fock's levels": 7.0, "BEB on G₀W₀'s levels": 7.7}, {"member": "TaMe3 (X = Me)", "note": "The triplet of TaMe3 lies too close to its singlet to be sure of its spin. In ωB97M-V, TaMe3 is a mixture of spins (⟨S²⟩ is 0.27, against 0.00 for a pure singlet), and no energy is corrected for that.", "BEB on Hartree–Fock's levels": 15.4, "BEB on G₀W₀'s levels": 17.2}, {"member": "TaF3 (X = F)", "BEB on Hartree–Fock's levels": 6.88, "BEB on G₀W₀'s levels": 8.19}, {"member": "TaCl3 (X = Cl)", "note": "The methods disagree on the spin of TaCl3: the triplet is lower in PBE0-D3(BJ), by up to 0.03 eV. The relaxed TaCl3 is taken as the singlet in every method. In ωB97M-V, TaCl3 is a mixture of spins (⟨S²⟩ is 0.43, against 0.00 for a pure singlet), and no energy is corrected for that.", "BEB on Hartree–Fock's levels": 13.6, "BEB on G₀W₀'s levels": 15.2}, {"member": "TaI3 (X = I)", "note": "The singlet of TaI3 lies too close to its triplet to be sure of its spin.", "BEB on Hartree–Fock's levels": 19.8, "BEB on G₀W₀'s levels": 22.2}, {"member": "Ta(NH2)3 (X = NH2, amido)", "BEB on Hartree–Fock's levels": 13.9, "BEB on G₀W₀'s levels": 15.9}, {"member": "Ta(NMe2)3 (X = NMe2, dimethylamido)", "BEB on Hartree–Fock's levels": 29.7, "BEB on G₀W₀'s levels": 34.1}, {"member": "Ta(NEtMe)3 (X = NEtMe, ethylmethylamido)", "BEB on Hartree–Fock's levels": 37.4, "BEB on G₀W₀'s levels": 43.0}, {"member": "Ta(NEt2)3 (X = NEt2, diethylamido)", "BEB on Hartree–Fock's levels": 45.2, "BEB on G₀W₀'s levels": 52.3}, {"member": "Ta(OH)3 (X = OH, hydroxo)", "BEB on Hartree–Fock's levels": 10.6, "BEB on G₀W₀'s levels": 12.5}, {"member": "Ta(OMe)3 (X = OMe, methoxo)", "BEB on Hartree–Fock's levels": 18.4, "BEB on G₀W₀'s levels": 21.2}, {"member": "Ta(OEt)3 (X = OEt, ethoxo)", "BEB on Hartree–Fock's levels": 25.8, "BEB on G₀W₀'s levels": 29.8}, {"member": "Ta(SH)3 (X = SH, sulfanyl)", "note": "Ta(SH)3 has 3 further Ta–H contacts at a bonding distance (2.16, 2.17, 2.18 Å). The methods disagree on the spin of Ta(SH)3: the triplet is lower in PBE0-D3(BJ) and r²SCAN-D4, by up to 0.10 eV. The relaxed Ta(SH)3 is taken as the singlet in every method.", "BEB on Hartree–Fock's levels": 16.4, "BEB on G₀W₀'s levels": 18.4}], "agreement": {"BEB on G₀W₀'s levels against BEB on Hartree–Fock's levels": {"on_each_member's_sign": {"agree": 13, "disagree": 0}, "on_each_pair's_order": {"agree": 77, "disagree": 1}, "mean_difference": 2.89, "mean_absolute_difference_as_percent_of_the_mean_size": 14.5, "mean_absolute_difference_in_changes_between_members_as_percent_of_their_mean_size": 15.7}}}, {"quantity": "the mean static electronic polarisability, in Å³", "methods_and_checks": ["ωB97M-V without its VV10 term, in PySCF, with all electrons in x2c-TZVPPall and diffuse functions. The polarisability is the electronic part alone, from the dipole in small static fields. The check that follows covers only the members that are marked as within it. On 16 measured polarisabilities (of hydrides, halides, three metallocenes and OsO4), ωB97M-V is off by a mean of 0.31 Å³ (3.6%), which passes the limit of 6% that was set beforehand, as do its trends."], "members": [{"member": "TaH3 (X = H)", "ωB97M-V": 8.15}, {"member": "TaMe3 (X = Me)", "note": "The triplet of TaMe3 lies too close to its singlet to be sure of its spin. In ωB97M-V, TaMe3 is a mixture of spins (⟨S²⟩ is 0.27, against 0.00 for a pure singlet), and no energy is corrected for that.", "ωB97M-V": 14.7}, {"member": "TaF3 (X = F)", "ωB97M-V": 7.23}, {"member": "TaCl3 (X = Cl)", "note": "The methods disagree on the spin of TaCl3: the triplet is lower in PBE0-D3(BJ), by up to 0.03 eV. The relaxed TaCl3 is taken as the singlet in every method. In ωB97M-V, TaCl3 is a mixture of spins (⟨S²⟩ is 0.43, against 0.00 for a pure singlet), and no energy is corrected for that.", "ωB97M-V": 13.2}, {"member": "TaI3 (X = I)", "note": "The singlet of TaI3 lies too close to its triplet to be sure of its spin.", "ωB97M-V": 24.9}, {"member": "Ta(NH2)3 (X = NH2, amido)", "ωB97M-V": 13.5}, {"member": "Ta(NMe2)3 (X = NMe2, dimethylamido)", "ωB97M-V": 25.3}, {"member": "Ta(NEtMe)3 (X = NEtMe, ethylmethylamido)", "ωB97M-V": 30.1}, {"member": "Ta(NEt2)3 (X = NEt2, diethylamido)", "ωB97M-V": 35.0}, {"member": "Ta(OH)3 (X = OH, hydroxo)", "ωB97M-V": 10.4}, {"member": "Ta(OMe)3 (X = OMe, methoxo)", "ωB97M-V": 17.2}, {"member": "Ta(OEt)3 (X = OEt, ethoxo)", "ωB97M-V": 22.5}, {"member": "Ta(SH)3 (X = SH, sulfanyl)", "note": "Ta(SH)3 has 3 further Ta–H contacts at a bonding distance (2.16, 2.17, 2.18 Å). The methods disagree on the spin of Ta(SH)3: the triplet is lower in PBE0-D3(BJ) and r²SCAN-D4, by up to 0.10 eV. The relaxed Ta(SH)3 is taken as the singlet in every method.", "ωB97M-V": 16.8}]}]}